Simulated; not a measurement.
{"formula": "Cs3Ge2I7", "space_group": "I4/mmm", "property": "electric field gradients and quadrupole couplings", "method": {"name": "r²SCAN+rVV10", "program": "dft", "known_error": "In our tests on 74 crystals, 83 quadrupole couplings of various elements lay typically 10% from the measured ones, and within 25% four times in five, though small ones can be far off."}, "notes": ["The gradients are for atoms at rest. Vzz is the tensor's principal value of largest size. A coupling is the size of eQVzz/h, for the isotope's tabulated quadrupole moment Q (Stone, IAEA, INDC(NDS)-0833, 2021). A site's number counts its element's sites in the structure's order.", "Spin–orbit coupling is left out, which can move the gradients at and beside I. In our tests it moved some heavy elements' by next to nothing, and Bi's in Bi₂Se₃ by over half.", "The remaining notes are on the crystal's structure and ground state.", "With spin–orbit coupling a gap in r²SCAN+rVV10 is usually too narrow, so it needn't be nearer the real one than the gap without."], "caution": "The crystal's structure or ground state is in some doubt; see the notes after the results.", "values": {"sites": {"Cs1": {"Vzz_1e21_V_per_m2": 1.01, "asymmetry": 0.0, "isotope": "133Cs", "quadrupole_coupling_size_MHz": 0.084, "highest_NQR_line_MHz": 0.018}, "Cs2": {"Vzz_1e21_V_per_m2": -1.18, "asymmetry": 0.0, "isotope": "133Cs", "quadrupole_coupling_size_MHz": 0.098, "highest_NQR_line_MHz": 0.021}, "Ge": {"Vzz_1e21_V_per_m2": 0.22, "asymmetry": 0.0, "isotope": "73Ge", "quadrupole_coupling_size_MHz": 1.06, "highest_NQR_line_MHz": 0.177}, "I1": {"Vzz_1e21_V_per_m2": 40.5, "asymmetry": 0.0, "Vzz_axis": "along c (towards a neighbouring Ge)", "isotope": "127I", "quadrupole_coupling_size_MHz": 674, "highest_NQR_line_MHz": 202}, "I2": {"Vzz_1e21_V_per_m2": 28.5, "asymmetry": 0.0, "Vzz_axis": "along c (towards a neighbouring Ge)", "isotope": "127I", "quadrupole_coupling_size_MHz": 474, "highest_NQR_line_MHz": 142}, "I3": {"Vzz_1e21_V_per_m2": 47.7, "asymmetry": 0.05, "Vzz_axis": "at right angles to c (towards a neighbouring Ge)", "isotope": "127I", "quadrupole_coupling_size_MHz": 794, "highest_NQR_line_MHz": 238}}}, "structure": {"cell": {"a": 5.864, "c": 30.58}, "sites": [["Cs", "2a", 0, 0, 0], ["Cs", "4e", 0, 0, 0.18], ["Ge", "4e", 0, 0, 0.4008], ["I", "2b", 0, 0, 0.5], ["I", "4e", 0, 0, 0.3045], ["I", "8g", 0, 0.5, 0.0949]], "relaxed_in": "r²SCAN+rVV10", "starting_structure": "a calculated one from the Alexandria database"}, "ground_state": {"method": "r²SCAN+rVV10", "program": "dft", "energy_above_hull_meV_per_atom": 9, "magnetic_order": "none"}, "notes_on_the_results": {"notes": ["By Löwdin's projections, I1's p orbital along the axis of Vzz holds 1.55 electrons, and the two across it 1.87 each on average; I2's p orbital along the axis of Vzz holds 1.61 electrons, and the two across it 1.86 each on average; I3's p orbital along the axis of Vzz holds 1.49 electrons, and the two across it 1.85 each on average. These counts move charge from anions to cations, so they compare only between sites with like neighbours, and to about 0.03 electron. In our tests such counts followed large changes of a gradient, but not always those of about 10%.", "The remaining notes are on the crystal's structure and ground state.", "At its size, the gap in r²SCAN+rVV10 is typically 20 to 40% too narrow, by our tests, and can be under half the real one."]}, "run_times": {"this_property": ["r²SCAN+rVV10 single point with electric field gradients (12 atoms, 100 k-points): 46 s on 4 vCPUs (Intel Xeon).", "r²SCAN+rVV10 single point (12 atoms, 100 k-points): 58 s on 4 vCPUs (Intel Xeon).", "Together these used 6.9 vCPU-minutes."]}}